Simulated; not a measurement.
{"formula": "Li5TiP3", "space_group": "C2/c", "property": "orbital make-up of the electronic states", "method": {"name": "r²SCAN, with Löwdin's projections of the states", "program": "our DFT code", "known_error": "In our tests on 61 crystals, our DFT code and VASP agreed within 0.05 eV on a centre and 1 point on a share nine times in ten, but another choice of orbitals often changes a share by 10 to 60% of itself, and typically moves a centre by 0.1 eV, or by 0.3 for an early metal's d and 0.7 for a metal's p."}, "notes": ["Our DFT code projects the states on free atoms' orbitals, made orthogonal by Löwdin's method, and our own script averages over energy, so counts and shares are approximate.", "A shell's centre is the mean energy of the middle 80% of its filled states, over all its element's atoms, and its marks are the means around their 10% and 90% points. Its count includes its share of the bonds, so a formally empty shell has one too.", "Energies are from the valence-band top, and states are counted down to −17 eV. A shell may have gaps between its marks, so its centre is a mean and needn't be a level. Weight in a distant band can pull a mark far out, and the centre too.", "The shares of the highest filled and the lowest empty state are means over any states that are degenerate with them. Those within 0.3 eV can differ, since a flatter band nearby can outweigh that state.", "The rest of the states lies in shells that aren't named, such as most elements' outer s, or in no orbital, as between the atoms. Most metals' empty p shells aren't projected on, so their neighbours' counts and shares take in part of that weight."], "structure": {"cell": {"a": 13.05, "b": 5.875, "c": 8.223, "beta": 108.35}, "sites": [["Li", "4e", 0, 0.2716, 0.25], ["Li", "8f", 0.1703, 0.2411, 0.5733], ["Li", "8f", 0.1716, 0.2602, 0.0976], ["Ti", "4e", 0, 0.766, 0.25], ["P", "4a", 0, 0, 0], ["P", "8f", 0.154, 0.4656, 0.826]], "relaxed_in": "r²SCAN", "starting_structure": "a calculated one from the Materials Project"}, "values": {"filled_shells": {"Ti 3d": {"electrons_per_atom": 2.8, "centre_eV": -1.68, "lower_mark_eV": null, "upper_mark_eV": -0.7}, "P 3p": {"electrons_per_atom": 4.5, "centre_eV": -1.61, "lower_mark_eV": -2.8, "upper_mark_eV": -0.5}}, "shares_within_0.3_eV_of_the_valence_band_top_percent": {"P 3p": 89, "Ti 3d": 7, "the rest": 5}, "shares_within_0.3_eV_of_the_conduction_band_bottom_percent": {"Ti 3d": 77, "P 3p": 7, "the rest": 15}, "shares_of_the_highest_filled_state_percent": {"P 3p": 93, "Ti 3d": 3, "the rest": 4}, "shares_of_the_lowest_empty_state_percent": {"Ti 3d": 84, "P 3p": 1, "the rest": 15}}, "ground_state": {"method": "r²SCAN", "program": "our DFT code", "energy_above_hull_meV_per_atom": 12, "magnetic_order": "none"}, "notes_on_the_results": {"notes": ["Part of Ti 3d lies far down, among the s bands, which pull its lower mark down to −4.5 eV, so that isn't given as a value.", "The remaining notes are on the crystal's structure and ground state.", "At its size, the gap in r²SCAN is typically 20 to 40% too narrow, by our tests, and can be under half the real one."]}, "run_times": {"this_property": ["Our DFT code, r²SCAN single point with density of states (18 atoms, 144 k-points, 847-point k-mesh for the density of states): 20 s on 16 vCPUs (AMD EPYC)."]}}